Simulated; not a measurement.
{"formula": "KPbYCl6", "space_group": "P-31c", "property": "refractive index and optical absorption", "method": {"name": "r²SCAN+rVV10 by independent particles, moved to HSE06's gap, without excitons, local fields, phonons or spin–orbit coupling", "program": "dft", "known_error": "In our tests on 54 crystals with direct gaps over 1.2 eV, it missed the refractive index measured below the gap by 3% on average, while Abbe numbers were about a quarter too high, and absorption near the edge was often only half the measured."}, "notes": ["If p, d or f levels of Pb form a band edge, spin–orbit coupling mixes them, which can brighten a weak or forbidden transition, though not one that parity forbids.", "The onsets share the error of HSE06's gap. In our tests on ten halides of Tl or Pb, HSE06 without spin–orbit coupling missed the measured gap by 0.3 eV on average, either way.", "In our tests on five halides of Tl or Pb, HSE06's gap with the coupling was 0.4 to 1.0 eV narrower than the measured one.", "Coordinates of k are in the reciprocal axes of the conventional cell.", "The remaining notes are on the crystal's structure and ground state.", "The gap of a halide in r²SCAN+rVV10 is typically 25 to 35% too narrow, by our tests.", "With spin–orbit coupling a gap in r²SCAN+rVV10 is usually too narrow, so it needn't be nearer the real one than the gap without."], "caution": "Some of these results are doubtful; see the notes after them.", "values": {"refractive_index_at_long_wavelengths": 1.77, "electronic_permittivity": 3.12, "refractive_index_at_589_nm": 1.8, "refractive_index_at_589_nm_by_polarisation": {"across c": 1.82, "along c": 1.76}, "birefringence_at_long_wavelengths": 0.052, "birefringence_at_589_nm": 0.059, "abbe_number": 29, "onset_of_direct_absorption_at_1_per_μm_eV": 5.7, "onset_above_band_gap_eV": 0.12, "onset_of_direct_absorption_at_10_per_μm_eV": 5.73, "direct_absorption_at_589_nm_per_μm": 0, "efficiency_of_an_ideal_solar_cell_0.5_μm_thick_by_direct_absorption_percent": 0.0}, "structure": {"cell": {"a": 7.247, "c": 12.547}, "sites": [["K", "2b", 0, 0, 0], ["Pb", "2c", "1/3", "2/3", 0.25], ["Y", "2d", "2/3", "1/3", 0.25], ["Cl", "12i", 0.0256, 0.3758, 0.63]], "relaxed_in": "r²SCAN+rVV10", "starting_structure": "a calculated one from the Alexandria database"}, "ground_state": {"method": "r²SCAN+rVV10", "program": "dft", "energy_above_hull_meV_per_atom": 44, "magnetic_order": "none"}, "notes_on_the_results": {"notes": ["Every transition is moved up by 0.63 eV, which makes the least direct gap 5.69 eV, as in HSE06. The band gap in HSE06 is 5.57 eV, and without phonons nothing is absorbed between the two.", "The transition across r²SCAN+rVV10's least direct gap, at a point near k = (0.23, −0.11, 0.02), is forbidden or nearly so: its Kane energy 2|p|²/m is under 0.01 eV. The first transition at that point whose mean Kane energy is 1 eV or more lies 0.06 eV higher. But absorption is strong just above that gap, so the transition across the least direct gap doesn't describe the edge.", "The polarisations' onsets lie close together: their spread, from where one reaches 1 per μm to where all do, is 0.03 eV.", "Up to 13 eV, the mean ε₂, smoothed by 0.1 eV, has peaks of 6.1 at 6.0 eV, 6.4 at 7.3 eV, 3.4 at 9.2 eV and 3.1 at 12.2 eV.", "Spin–orbit coupling, which is left out, narrows the least direct gap by 0.87 eV, and may move the onsets by as much."]}, "run_times": {"this_property": ["HSE06 single point with band energies (18 atoms, 12 k-points, bands at 5 k-points): 41 s on 16 vCPUs (Intel Xeon).", "r²SCAN+rVV10 single point with independent-particle optics (18 atoms, 48 k-points, 185 bands, k·p interpolation between the k-points): 1.9 min on 4 vCPUs (Intel Xeon).", "r²SCAN+rVV10 single point with independent-particle optics (18 atoms, 48 k-points, 1 k-point for the optics, 64 empty bands): 66 s on 4 vCPUs (Intel Xeon).", "Together these used 23 vCPU-minutes."]}}